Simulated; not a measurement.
{"formula": "Ti2VSi6", "space_group": "C222", "property": "plasma frequency and Fermi velocity", "method": {"name": "r²SCAN", "program": "Our DFT code and BoltzTraP2 26.3.1", "known_error": "In our tests on 28 metals, its plasma frequencies missed the measured ones by 13% in the median and were mostly too high, most of all in the magnets Fe and FeSn, at 1.7 and 2.6 times the measured."}, "notes": ["BoltzTraP2 interpolated the bands from 285 irreducible k-points. The sums over the Fermi surface are at 300 K, without spin–orbit coupling. The plasma frequency is Drude's, unscreened. All electrons are taken to have one mean free path λ, which isn't calculated. Correlations that make electrons heavier are left out."], "structure": {"cell": {"a": 4.636, "b": 8.073, "c": 6.471}, "sites": [["Ti", "4k", 0.25, 0.25, 0.6658], ["V", "2a", 0, 0, 0], ["Si", "4g", 0, 0.3359, 0], ["Si", "8l", 0.2423, 0.4211, 0.3298]], "relaxed_in": "r²SCAN", "starting_structure": "a calculated one from the Alexandria database"}, "values": {"plasma_frequency_eV": 4.18, "rms_fermi_velocity_1e5_m_per_s": 5.45, "resistivity_times_mean_free_path_1e-16_ohm_m2": 16.3, "lowest_plasma_frequency_eV": 3.81, "highest_plasma_frequency_eV": 4.4, "resistivity_times_mean_free_path_along_best_axis_1e-16_ohm_m2": 14.2, "resistivity_times_mean_free_path_along_worst_axis_1e-16_ohm_m2": 21.9}, "ground_state": {"method": "r²SCAN", "program": "our DFT code", "energy_above_hull_meV_per_atom": 27, "magnetic_order": "none"}, "repeats": [{"of": "a sum over the Fermi surface", "report": ["Fermi surface at 300 K, on the structure that our DFT code relaxed, by BoltzTraP2 on VASP's bands in r²SCAN without spin–orbit coupling.", "The plasma frequency is 4.40 eV along b, 4.31 along a and 3.81 along c, with a root mean square of 4.18. The root-mean-square velocity is 5.45 × 10⁵ m/s. On its own k-mesh and at 300 K, this sum has 0.30 states per eV and atom at the Fermi level.", "With one mean free path for all electrons, the resistivity times that path is 14.2 × 10⁻¹⁶ Ω m² along a, 14.8 along b and 21.9 along c, with a harmonic mean of 16.3.", "Each run chooses its own uniform k-mesh, which here has 1,764 points, so part of any difference from another run may be the mesh's."], "run_times": {"this_calculation": ["BoltzTraP2, band interpolation and Boltzmann transport, 2 runs (9 atoms, 4 bands): 5 s (111 irreducible k-points) and 6 s (285 irreducible k-points) on 4 vCPUs (Intel Xeon)."]}}], "notes_on_the_results": {"notes": ["The plasma frequency is 4.40 eV along b, 4.31 along a and 3.81 along c, with a root mean square of 4.18. On their own k-mesh, these sums have 0.30 states per eV and atom at the Fermi level.", "The resistivity times λ is 14.2 × 10⁻¹⁶ Ω m² along a, 14.8 along b and 21.9 along c, with a harmonic mean of 16.3."]}, "run_times": {"this_property": ["Our DFT code, r²SCAN single point with band energies (9 atoms, 400 k-points, bands at 111 k-points): 21 s on 4 vCPUs (AMD EPYC).", "Our DFT code, r²SCAN single point with band energies, 2 runs (9 atoms, 400 k-points): 12 s (bands at 285 k-points) and 14 s (bands at 320 k-points) on 16 vCPUs.", "BoltzTraP2, band interpolation and Boltzmann transport, 2 runs (9 atoms, 4 bands): 4 s (111 irreducible k-points) and 6 s (285 irreducible k-points) on 4 vCPUs (AMD EPYC).", "Together these used 9.0 vCPU-minutes."]}}